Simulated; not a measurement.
{"formula": "Y6RuS4", "space_group": "Cmcm", "property": "relaxed structure and formation energy", "method": {"name": "r²SCAN", "program": "dft", "known_error": "On compounds other than oxides and halides in our tests, it missed measured formation enthalpies by 0.06 eV per atom and volumes by 1.6% on average. Its competing phases and elements may have used any of our builds. Put on one zero, their energies agreed within 0.13 meV per atom in nine of ten, but about one magnetic run in fifty ended in another state."}, "notes": ["A learned potential took the relaxation's first steps, and DFT finished it. No distortion of lower symmetry was looked for, except any that an order of spins or orbitals brings, so the crystal may be unstable against one.", "The hull is built from a list of measured and predicted phases of these elements, in the same method. Most of those were relaxed by a learned potential and then loosely by DFT, which in a few left the potential's cell as it was.", "In our tests the cohesive energies of 22 transition metals missed by 0.4 eV per atom on average, and a compound carries its elements' errors in proportion.", "The states at the Fermi level are averaged over about 0.1 eV.", "A label such as Y1 counts that element's sites, in the structure's order.", "The formation energy is relative to hcp Y (ferromagnetic in r²SCAN, unlike the real metal; the moments lower that metal by about 40 meV per Y atom), hcp Ru and orthorhombic S₈.", "Our list of phases has no other structure of this formula, so none was compared."], "values": {"formation_energy_eV_per_atom": -1.741, "energy_above_hull_meV_per_atom": 0, "cohesive_energy_eV_per_atom": 5.63, "band_gap_eV": 0.0, "states_at_fermi_level_per_eV_per_atom": 0.41, "unenhanced_sommerfeld_coefficient_mJ_per_K2_per_mol_of_atoms": 0.97, "density_g_per_cm3": 5.07, "volume_Å3_per_atom": 22.69, "magnetic_order": "none", "dimensions_of_bonding": 3, "is_polar": false, "nearest_neighbours_Å": {"Y–S": 2.72, "Y–Ru": 2.75}, "neighbours": {"Y1": "6 S (2 at 2.72 and 4 at 2.75 Å) [YS₆ octahedron]", "Y2": "2 Ru at 2.75 Å and 2 S at 2.81 Å", "Y3": "5 S (2 at 2.74, 2 at 2.77 and 1 at 2.83 Å), 1 Ru at 3.45 Å and 2 Y at 3.66 Å [YS₅ square pyramid]", "Y4": "3 S (1 at 2.81 and 2 at 2.83 Å), 2 Ru at 2.92 Å and 3 Y (1 at 3.34 and 2 at 3.66 Å)", "Ru": "8 Y (2 at 2.75, 4 at 2.92 and 2 at 3.45 Å)", "S1 and S2": "6 Y at 2.72 to 2.83 Å"}, "shortest_distances_of_other_pairs_Å": {"Ru–Ru": 3.85}, "lowest_mixture_of_other_formulas": [{"formula": "Y7RuS5", "space_group": "Cmc2_1", "share_of_atoms": 0.946, "formation_energy_eV_per_atom": -1.817, "structure_is_from": "Alexandria"}, {"formula": "Y7Ru3", "space_group": "Pnma", "share_of_atoms": 0.036, "formation_energy_eV_per_atom": -0.326, "structure_is_by_analogy": true}, {"formula": "Y3Ru2", "space_group": "I4/mmm", "share_of_atoms": 0.018, "formation_energy_eV_per_atom": -0.331, "structure_is_by_analogy": true}], "energy_above_that_mixture_meV_per_atom": -5}, "structure": {"cell": {"a": 3.846, "b": 12.871, "c": 20.173}, "sites": [["Y", "4a", 0, 0, 0], ["Y", "4c", 0, 0.1754, 0.25], ["Y", "8f", 0, 0.2714, 0.591], ["Y", "8f", 0, 0.439, 0.1672], ["Ru", "4c", 0, 0.8278, 0.25], ["S", "8f", 0, 0.0853, 0.1232], ["S", "8f", 0, 0.3593, 0.0376]], "relaxed_in": "r²SCAN", "before_relaxation": {"source": "a guess, made by putting other elements into another crystal's structure, and relaxing or resizing it with learned potentials", "space_group": "Cmcm", "cell": {"a": 3.833, "b": 12.965, "c": 20.122}, "sites": [["Y", "4a", 0, 0, 0], ["Y", "4c", 0, 0.1731, 0.25], ["Y", "8f", 0, 0.2695, 0.593], ["Y", "8f", 0, 0.4397, 0.1676], ["Ru", "4c", 0, 0.8286, 0.25], ["S", "8f", 0, 0.0855, 0.1229], ["S", "8f", 0, 0.3594, 0.038]]}}, "notes_on_the_results": {"notes": ["Through its 2 to 6 S, each Y shares edges with 0 to 12 Y, and corners with 6 to 10 Y (Y–S–Y 82 to 179°). That count leaves out Ru.", "The relaxed crystal is itself among the listed phases, one built by analogy with a form of Y₆ZnS₄.", "No lower state came from starting with parallel spins. The first, coarse run had moments, which died in the relaxation."]}, "run_times": {"relaxation_and_ground_state": ["The learned potential PET-MAD, first guess at the structure, which DFT may not use (22 atoms): 14 s on 4 vCPUs (AMD EPYC).", "r²SCAN single point (22 atoms, 24 k-points, spin-polarised): 46 s on 4 vCPUs (AMD EPYC).", "r²SCAN single point, 4 runs (22 atoms): from 11 s (96 k-points, light settings) to 34 s (96 k-points, spin-polarised, light settings) on 16 vCPUs (AMD EPYC), summing to 89 s.", "r²SCAN relaxation, 2 runs (22 atoms, 80 k-points, spin-polarised, 4 steps): 63 to 76 s each on 16 vCPUs (AMD EPYC).", "r²SCAN single point with band energies (22 atoms, 90 k-points, bands at 112 k-points): 31 s on 16 vCPUs (AMD EPYC).", "Together these used 73 vCPU-minutes."]}}